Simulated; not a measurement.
{"material": "amorphous Hf₀.₆Zr₀.₄O₂ on monolayer MoS₂", "family": "amorphous insulators on monolayer channels", "design": {"channel": "MoS2", "host": "Hf", "guest": "Zr", "share": 0.4, "nitrogen": 0}, "what": "one cell of amorphous Hf₀.₆Zr₀.₄O₂", "formula": "Hf20Zr13O66", "method": "Quenched from the melt with the learned potential PET-MAD, which also gave the vibrations, and relaxed with its cell in r²SCAN (our DFT code). The gap with vibrations is from one snapshot, so its difference from the gap at rest is noisy. A gap is at Γ. It passes over one filled level for every 20 anions, and up to as many empty ones that are spread over fewer than ten atoms. The optical permittivity is from r²SCAN in VASP.", "check_against_measurements": {"summary": "This method failed its check, against 20 barriers for holes by photoemission on MoS₂ and WS₂ of one or more layers. A change of insulator was 1.31 eV off (root mean square), where 0.5 was allowed and predicting no change gives 1.28. The values were 1.0 eV off, and the worst, one each of TiO₂ and ZnO, 2.5 eV. Three changes of channel on silica were 0.95 eV off, against 0.57. Six conduction edges by internal photoemission were from 0.4 eV too low to 1.4 eV too high. These figures are from before hydrogen was tethered to the anions in the melt. The channel's gap, which the barrier for electrons subtracts, is unchecked, as are the density, the permittivity and the bonds.", "properties": {}}, "caveats": ["By our own rule, a cell is partly crystallised if its cations' strongest Bragg peak is over half a perfect crystal's. Glassy ones have 0.15 to 0.4 of it, and some lie between.", "The hybrid's gaps of these glasses can miss those of real films by about 2 eV either way. Silica's is 9.9 eV against a measured 8.9 (Afanas'ev and Stesmans, 2000)."], "quench_ps": 14.4, "partly_crystallised": false, "density_g_cm3": 7.442, "optical_permittivity_zz": 4.297, "gap_ev": {"r2scan": 3.902, "hse06": 4.966, "dielectric_dependent_pbe0": 5.569, "dielectric_dependent_pbe0_with_vibrations": 5.525}, "cations": {"Hf": {"anions_around": 6.4, "median_bond_angstrom": 2.098}, "Zr": {"anions_around": 6.385, "median_bond_angstrom": 2.104}}, "largest_force_left_ev_angstrom": 0.021, "structure_from_learned_potential": {"lattice_angstrom": [[10.926, 0.0, 0.0], [0.0, 10.926, 0.0], [0.0, 0.0, 10.926]], "sites_fractional": [["O", 0.3299, 0.7829, 0.1634], ["Hf", 0.1146, 0.1332, 0.2514], ["Hf", 0.6315, 0.548, 0.0041], ["O", 0.2917, 0.1507, 0.3113], ["O", 0.7819, 0.8701, 0.725], ["O", 0.4341, 0.2534, 0.5113], ["O", 0.1403, 0.1821, 0.0698], ["Hf", 0.3717, 0.0691, 0.5746], ["O", 0.5888, 0.8236, 0.8897], ["O", 0.2513, 0.9841, 0.4564], ["Zr", 0.8597, 0.8133, 0.5521], ["O", 0.6515, 0.2478, 0.1509], ["O", 0.8878, 0.2167, 0.9988], ["O", 0.9938, 0.4887, 0.146], ["O", 0.0956, 0.6313, 0.8961], ["Hf", 0.5878, 0.8921, 0.0697], ["O", 0.1811, 0.3965, 0.957], ["O", 0.014, 0.295, 0.7817], ["Hf", 0.8167, 0.3082, 0.845], ["O", 0.5294, 0.7498, 0.6614], ["O", 0.1086, 0.5803, 0.376], ["Hf", 0.5766, 0.3268, 0.6125], ["O", 0.6381, 0.7773, 0.4255], ["O", 0.4962, 0.9727, 0.2078], ["Zr", 0.9483, 0.6218, 0.021], ["O", 0.6819, 0.3685, 0.9492], ["O", 0.0305, 0.8396, 0.5996], ["O", 0.7844, 0.6458, 0.9265], ["Zr", 0.6231, 0.397, 0.2819], ["O", 0.1594, 0.3563, 0.4544], ["Hf", 0.4904, 0.6581, 0.4941], ["Zr", 0.4244, 0.4958, 0.7911], ["O", 0.6026, 0.7031, 0.1123], ["O", 0.1825, 0.3499, 0.224], ["O", 0.4937, 0.5022, 0.6081], ["O", 0.9216, 0.3293, 0.4714], ["O", 0.21, 0.9895, 0.1672], ["Hf", 0.3394, 0.9355, 0.2944], ["O", 0.2764, 0.6745, 0.5825], ["O", 0.8822, 0.791, 0.3724], ["O", 0.5123, 0.0129, 0.6983], ["Zr", 0.4228, 0.8565, 0.8012], ["Hf", 0.263, 0.6551, 0.2896], ["O", 0.7655, 0.9715, 0.5144], ["O", 0.3619, 0.6732, 0.8579], ["Zr", 0.8662, 0.1499, 0.479], ["Hf", 0.995, 0.837, 0.2323], ["O", 0.3897, 0.2238, 0.0229], ["Zr", 0.1898, 0.5171, 0.5433], ["Zr", 0.2753, 0.0609, 0.999], ["O", 0.7537, 0.3879, 0.6888], ["Hf", 0.8338, 0.4775, 0.5448], ["O", 0.5791, 0.5737, 0.348], ["O", 0.6769, 0.1738, 0.5757], ["Zr", 0.0118, 0.4281, 0.3257], ["O", 0.7862, 0.6492, 0.6136], ["O", 0.2846, 0.8795, 0.9331], ["O", 0.4909, 0.3211, 0.7763], ["O", 0.3778, 0.7705, 0.3939], ["O", 0.9335, 0.4481, 0.924], ["Zr", 0.6397, 0.9605, 0.3669], ["Hf", 0.3216, 0.3172, 0.3759], ["O", 0.7105, 0.8789, 0.2163], ["Zr", 0.687, 0.7141, 0.7695], ["O", 0.0822, 0.7511, 0.0917], ["Hf", 0.2467, 0.7143, 0.0039], ["O", 0.0161, 0.5149, 0.6305], ["Hf", 0.1969, 0.8311, 0.5355], ["Hf", 0.0281, 0.3265, 0.0538], ["O", 0.1606, 0.0709, 0.8601], ["Hf", 0.7214, 0.686, 0.2721], ["Hf", 0.8138, 0.1278, 0.1507], ["Hf", 0.3186, 0.3869, 0.0861], ["O", 0.7534, 0.1145, 0.3274], ["O", 0.8698, 0.7161, 0.157], ["O", 0.4553, 0.4728, 0.99], ["O", 0.4676, 0.0182, 0.9557], ["Hf", 0.0872, 0.4691, 0.8049], ["O", 0.9587, 0.2585, 0.2236], ["O", 0.6983, 0.1623, 0.8325], ["Zr", 0.5745, 0.1963, 0.9827], ["O", 0.6778, 0.3865, 0.4581], ["O", 0.8565, 0.539, 0.3712], ["O", 0.7157, 0.5033, 0.1671], ["O", 0.4773, 0.0029, 0.435], ["Hf", 0.0805, 0.1384, 0.7196], ["O", 0.5929, 0.5648, 0.8217], ["O", 0.2232, 0.1659, 0.6219], ["O", 0.6933, 0.0438, 0.039], ["O", 0.442, 0.37, 0.2405], ["O", 0.3397, 0.5236, 0.4077], ["O", 0.959, 0.0091, 0.1805], ["O", 0.0175, 0.0894, 0.4066], ["Zr", 0.6967, 0.0371, 0.696], ["O", 0.2999, 0.9145, 0.6693], ["O", 0.2674, 0.5655, 0.1273], ["O", 0.9051, 0.1052, 0.6606], ["O", 0.2481, 0.4584, 0.7151], ["O", 0.1507, 0.8092, 0.3392]]}, "structure_after_r2scan": {"lattice_angstrom": [[10.618, 0.362, -0.403], [0.362, 11.215, -0.03], [-0.403, -0.03, 10.916]], "sites_fractional": [["O", 0.3268, 0.7595, 0.1706], ["Hf", 0.1361, 0.0869, 0.2788], ["Hf", 0.6252, 0.557, 0.0001], ["O", 0.2637, 0.1851, 0.374], ["O", 0.7896, 0.8549, 0.725], ["O", 0.4442, 0.2559, 0.5217], ["O", 0.1776, 0.1808, 0.1162], ["Hf", 0.3714, 0.0877, 0.5341], ["O", 0.5726, 0.8366, 0.8585], ["O", 0.2708, 0.9736, 0.4131], ["Zr", 0.8647, 0.7949, 0.5594], ["O", 0.6674, 0.2548, 0.1522], ["O", 0.9047, 0.2145, 0.0083], ["O", 0.9793, 0.4717, 0.1576], ["O", 0.0825, 0.6239, 0.9035], ["Hf", 0.6035, 0.9203, 0.0285], ["O", 0.1836, 0.3791, 0.9674], ["O", 0.0113, 0.2942, 0.7753], ["Hf", 0.8268, 0.3129, 0.8558], ["O", 0.524, 0.7447, 0.6402], ["O", 0.078, 0.5877, 0.3759], ["Hf", 0.5927, 0.3046, 0.6353], ["O", 0.5787, 0.8131, 0.3231], ["O", 0.4836, 0.9713, 0.146], ["Zr", 0.9475, 0.6076, 0.0326], ["O", 0.6914, 0.3851, 0.951], ["O", 0.0485, 0.7629, 0.5742], ["O", 0.7813, 0.6389, 0.9214], ["Zr", 0.6365, 0.384, 0.2887], ["O", 0.1577, 0.3935, 0.482], ["Hf", 0.4662, 0.6278, 0.5057], ["Zr", 0.4137, 0.487, 0.7942], ["O", 0.608, 0.7247, 0.0913], ["O", 0.1967, 0.3826, 0.2377], ["O", 0.4842, 0.4819, 0.6193], ["O", 0.9261, 0.3168, 0.4885], ["O", 0.2496, 0.9808, 0.1772], ["Hf", 0.3923, 0.8952, 0.2847], ["O", 0.2836, 0.6873, 0.6061], ["O", 0.8283, 0.7927, 0.3718], ["O", 0.5293, 0.0406, 0.6514], ["Zr", 0.3893, 0.8108, 0.777], ["Hf", 0.2244, 0.6538, 0.2804], ["O", 0.7712, 0.9607, 0.5195], ["O", 0.3297, 0.6615, 0.858], ["Zr", 0.8888, 0.1411, 0.4891], ["Hf", 0.9506, 0.8373, 0.227], ["O", 0.4043, 0.2352, 0.0446], ["Zr", 0.1508, 0.5631, 0.5577], ["Zr", 0.3129, 0.0655, 0.0246], ["O", 0.7499, 0.4026, 0.7014], ["Hf", 0.8196, 0.4664, 0.5479], ["O", 0.5853, 0.5837, 0.3793], ["O", 0.7148, 0.1727, 0.5726], ["Zr", 0.0109, 0.4143, 0.3403], ["O", 0.7704, 0.649, 0.5999], ["O", 0.3079, 0.8741, 0.9359], ["O", 0.4879, 0.3152, 0.7969], ["O", 0.3463, 0.7574, 0.4046], ["O", 0.9392, 0.4421, 0.9331], ["Zr", 0.6709, 0.9672, 0.3524], ["Hf", 0.3179, 0.3479, 0.3974], ["O", 0.7516, 0.934, 0.1796], ["Zr", 0.6841, 0.7117, 0.7622], ["O", 0.0637, 0.7517, 0.0995], ["Hf", 0.2328, 0.7247, 0.0039], ["O", 0.9934, 0.5188, 0.643], ["Hf", 0.2026, 0.8407, 0.511], ["Hf", 0.0471, 0.3123, 0.079], ["O", 0.1805, 0.085, 0.8877], ["Hf", 0.6953, 0.6764, 0.2652], ["Hf", 0.8206, 0.1209, 0.147], ["Hf", 0.3272, 0.3971, 0.1011], ["O", 0.7749, 0.1185, 0.3299], ["O", 0.8526, 0.6963, 0.1635], ["O", 0.4534, 0.4747, 0.994], ["O", 0.4833, 0.0551, 0.9298], ["Hf", 0.082, 0.4608, 0.8157], ["O", 0.9862, 0.2442, 0.248], ["O", 0.6974, 0.1899, 0.7997], ["Zr", 0.5692, 0.2169, 0.9609], ["O", 0.6654, 0.3753, 0.4735], ["O", 0.8378, 0.5093, 0.3694], ["O", 0.6776, 0.5107, 0.175], ["O", 0.4991, 0.0254, 0.3915], ["Hf", 0.1026, 0.1398, 0.7341], ["O", 0.5633, 0.5915, 0.8227], ["O", 0.2327, 0.1636, 0.6262], ["O", 0.7077, 0.0684, 0.0011], ["O", 0.4501, 0.3763, 0.2646], ["O", 0.3194, 0.5397, 0.4128], ["O", 0.9801, 0.0058, 0.1766], ["O", 0.0305, 0.0391, 0.427], ["Zr", 0.7093, 0.0347, 0.6913], ["O", 0.2933, 0.925, 0.6525], ["O", 0.248, 0.5698, 0.1152], ["O", 0.9408, 0.0736, 0.6674], ["O", 0.2349, 0.4722, 0.7188], ["O", 0.1115, 0.8071, 0.3336]]}, "run_times": ["r²SCAN and HSE06 on the channel in our DFT code, 2 runs (3 to 12 atoms): 8 to 30 s each on 16 vCPUs (AMD EPYC, Intel Xeon).", "melt, quench and vibrations of the glass with PET-MAD, 6 runs (99 atoms): 1,323 to 3,395 s each on 4 vCPUs (AMD EPYC, Intel Xeon).", "r²SCAN relaxation of the glass in our DFT code, 6 runs (99 atoms): 97 to 280 s each on 16 vCPUs (AMD EPYC, Intel Xeon).", "levels of the glass in our DFT code, once with HSE06 and twice with dielectric-dependent PBE0, 6 runs (99 atoms): 339 to 911 s each on 16 vCPUs (AMD EPYC, Intel Xeon).", "melt and quench of the film with PET-MAD, 16 runs (117 atoms): 685 to 2,008 s each on 4 vCPUs (AMD EPYC, Intel Xeon).", "relaxation of the sheet on the film with PET-MAD and D3, 16 runs (153 atoms): 316 to 652 s each on 4 vCPUs (AMD EPYC, Intel Xeon).", "r²SCAN+rVV10 relaxation of the stack in our DFT code, 16 runs (153 atoms): 73 to 204 s each on 16 vCPUs (AMD EPYC, Intel Xeon)."]}